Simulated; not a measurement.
{"formula": "Sr2Cu3Au", "space_group": "Fmmm", "property": "relaxed structure and formation energy", "method": {"name": "r²SCAN", "program": "dft", "known_error": "On alloys and other crystals with few anions or none in our tests, it missed measured formation enthalpies by 0.05 eV per atom and volumes by 1.5% on average. Its competing phases and elements may have used any of our builds. Put on one zero, their energies agreed within 0.13 meV per atom in nine of ten, but about one magnetic run in fifty ended in another state."}, "notes": ["A learned potential took the relaxation's first steps, and DFT finished it. No distortion of lower symmetry was looked for, except any that an order of spins or orbitals brings, so the crystal may be unstable against one.", "The values with spin–orbit coupling rest on a further run, with no atom moved. All the others leave it out.", "The hull is built from a list of measured and predicted phases of these elements, in the same method. Most of those were relaxed by a learned potential and then loosely by DFT, which in a few left the potential's cell as it was.", "In our tests the cohesive energies of 22 transition metals missed by 0.4 eV per atom on average, and a compound carries its elements' errors in proportion.", "The states at the Fermi level are averaged over about 0.1 eV.", "A label such as Sr1 counts that element's sites, in the structure's order.", "The formation energy is relative to fcc Sr (ferromagnetic in r²SCAN, unlike the real metal; the moments lower that metal by about 8 meV per Sr atom), fcc Cu and fcc Au.", "Our list of phases has no other structure of this formula, so none was compared."], "structure": {"cell": {"a": 8.4, "b": 8.711, "c": 15.031}, "sites": [["Sr", "8f", 0.25, 0.25, 0.25], ["Sr", "8g", 0.2486, 0, 0], ["Cu", "8i", 0, 0, 0.3395], ["Cu", "16m", 0, 0.2414, 0.4194], ["Au", "8i", 0, 0, 0.167]], "relaxed_in": "r²SCAN", "before_relaxation": {"source": "a calculated one from the Alexandria database", "space_group": "Fmmm", "cell": {"a": 8.388, "b": 8.833, "c": 15.244}, "sites": [["Sr", "8f", 0.25, 0.25, 0.25], ["Sr", "8g", 0.2485, 0, 0], ["Cu", "8i", 0, 0, 0.3394], ["Cu", "16m", 0, 0.2417, 0.4192], ["Au", "8i", 0, 0, 0.167]]}}, "values": {"formation_energy_eV_per_atom": -0.26, "energy_above_hull_meV_per_atom": 55, "cohesive_energy_eV_per_atom": 3.38, "band_gap_eV": 0.0, "states_at_fermi_level_per_eV_per_atom": 0.33, "unenhanced_sommerfeld_coefficient_mJ_per_K2_per_mol_of_atoms": 0.79, "density_g_per_cm3": 6.8, "volume_Å3_per_atom": 22.91, "magnetic_order": "none", "formation_energy_with_spin_orbit_eV_per_atom": -0.262, "band_gap_with_spin_orbit_eV": 0.0, "states_at_fermi_level_with_spin_orbit_per_eV_per_atom": 0.34, "dimensions_of_bonding": 3, "is_polar": false, "nearest_neighbours_Å": {"Cu–Cu": 2.42, "Cu–Au": 2.59, "Sr–Cu": 3.21, "Sr–Au": 3.26}, "neighbours": {"Sr1": "4 Au at 3.27 Å and 8 Cu (4 at 3.30 and 4 at 3.31 Å)", "Sr2": "10 Cu (2 at 3.21, 4 at 3.22 and 4 at 3.30 Å) and 2 Au at 3.26 Å", "Cu1": "2 Cu at 2.42 Å, 1 Au at 2.59 Å and 6 Sr (2 at 3.21 and 4 at 3.31 Å)", "Cu2": "2 Cu at 2.42 Å, 1 Au at 2.60 Å and 6 Sr (2 at 3.22 and 4 at 3.30 Å)", "Au": "3 Cu (1 at 2.59 and 2 at 2.60 Å) and 6 Sr (2 at 3.26 and 4 at 3.27 Å)"}, "lowest_mixture_of_other_formulas": [{"formula": "SrCu3", "space_group": "R-3m", "share_of_atoms": 0.667, "formation_energy_eV_per_atom": -0.062, "structure_is_from": "OQMD"}, {"formula": "SrAu", "space_group": "P2_1/m", "share_of_atoms": 0.333, "formation_energy_eV_per_atom": -0.822, "structure_is_from": "the Materials Project"}], "energy_above_that_mixture_meV_per_atom": 55}, "notes_on_the_results": {"notes": ["No lower state came from starting with parallel spins."]}, "run_times": {"relaxation_and_ground_state": ["The learned potential PET-MAD, first guess at the structure, which DFT may not use (12 atoms): 10 s on 4 vCPUs (AMD EPYC).", "r²SCAN single point, 4 runs (12 atoms): from 15 s (128 k-points, light settings) to 31 s (128 k-points, spin-polarised, light settings) on 4 vCPUs (Intel Xeon), summing to 93 s.", "r²SCAN single point (12 atoms, 360 k-points): 9 s on 16 vCPUs (AMD EPYC).", "r²SCAN relaxation (12 atoms, 147 k-points, 4 steps): 13 s on 16 vCPUs (Intel Xeon).", "r²SCAN single point with band energies (12 atoms, 192 k-points, bands at 160 k-points): 28 s on 16 vCPUs (Intel Xeon).", "r²SCAN single point with density of states (12 atoms, 75 k-points, 600-point k-mesh for the density of states): 20 s on 16 vCPUs (Intel Xeon).", "r²SCAN+SOC single point with density of states (12 atoms, 75 k-points, 600-point k-mesh for the density of states): 77 s on 16 vCPUs (Intel Xeon).", "Together these used 46 vCPU-minutes."]}}